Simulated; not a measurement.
{"material": "amorphous Zr₀.₆Ta₀.₄O₂.₂ on Si", "family": "amorphous insulators on silicon, germanium and other cubic channels", "design": {"channel": "Si", "host": "Zr", "guest": "Ta", "share": 0.4, "nitrogen": 0}, "what": "one cell of amorphous Zr₀.₆Ta₀.₄O₂.₂", "formula": "Ta12Zr18O66", "method": "Quenched from the melt with the learned potential PET-MAD, which also gave the vibrations, and relaxed with its cell in r²SCAN (our DFT code). The gap with vibrations is from one snapshot, so its difference from the gap at rest is noisy. A gap is at Γ. It passes over one filled level for every 20 anions, and up to as many empty ones that are spread over fewer than ten atoms. The optical permittivity is from r²SCAN in VASP.", "check_against_measurements": {"summary": "This method failed its check, against internal photoemission from one group on 12 channels and photoemission from seven groups on silicon. Between channels, a change in the insulator's conduction edge over the channel's valence edge was 0.68 eV off (root mean square), where 0.5 was allowed and predicting no change gives 0.70. A change of insulator was 0.69 eV off for electrons, against 0.64, and 0.87 for holes, against 0.92. Without silica, both were about twice as far off as predicting no change. Against internal photoemission, the conduction edges of insulators other than silica lay 0.5 eV too low on silicon, on average, and 0.5 eV too high on germanium. Barriers for holes were 0.7 eV too high on average, and Al₂O₃'s and HfO₂'s on silicon 0.9 to 2.3 eV too high. Nine of the alloy channels weren't compared, SiGe among them. The channel's gap, which the barrier for electrons subtracts, is unchecked, as are the density, the permittivity and the bonds.", "properties": {}}, "caveats": ["By our own rule, a cell is partly crystallised if its cations' strongest Bragg peak is over half a perfect crystal's. Glassy ones have 0.15 to 0.4 of it, and some lie between.", "The hybrid's gaps of these glasses can miss those of real films by about 2 eV either way. Silica's is 9.9 eV against a measured 8.9 (Afanas'ev and Stesmans, 2000)."], "quench_ps": 13.8, "partly_crystallised": false, "density_g_cm3": 5.432, "optical_permittivity_zz": 3.809, "gap_ev": {"r2scan": 4.101, "hse06": 5.165, "dielectric_dependent_pbe0": 6.051, "dielectric_dependent_pbe0_with_vibrations": 5.785}, "cations": {"Ta": {"anions_around": 5.333, "median_bond_angstrom": 1.952}, "Zr": {"anions_around": 5.778, "median_bond_angstrom": 2.095}}, "largest_force_left_ev_angstrom": 0.05, "structure_from_learned_potential": {"lattice_angstrom": [[11.422, 0.0, 0.0], [0.0, 11.422, 0.0], [0.0, 0.0, 11.422]], "sites_fractional": [["Zr", 0.0116, 0.2142, 0.7208], ["Ta", 0.8112, 0.3272, 0.8763], ["O", 0.6238, 0.9774, 0.1964], ["Ta", 0.0886, 0.913, 0.1221], ["O", 0.8055, 0.4643, 0.1997], ["O", 0.1823, 0.7822, 0.1066], ["O", 0.3617, 0.8545, 0.9418], ["Zr", 0.9451, 0.9497, 0.6296], ["O", 0.108, 0.7582, 0.4225], ["O", 0.8832, 0.334, 0.7281], ["O", 0.0184, 0.8072, 0.6849], ["O", 0.6861, 0.4487, 0.7957], ["Ta", 0.7422, 0.6107, 0.7584], ["O", 0.6599, 0.7506, 0.7662], ["O", 0.921, 0.2017, 0.9154], ["O", 0.7463, 0.6272, 0.9343], ["O", 0.7545, 0.7245, 0.1367], ["O", 0.8997, 0.6325, 0.7606], ["O", 0.3323, 0.8118, 0.3543], ["O", 0.2468, 0.2006, 0.0962], ["Ta", 0.8985, 0.3271, 0.2706], ["O", 0.0156, 0.1936, 0.3138], ["Zr", 0.6576, 0.1449, 0.0968], ["O", 0.7031, 0.6156, 0.591], ["Zr", 0.2517, 0.4324, 0.8925], ["O", 0.1542, 0.4256, 0.0395], ["Zr", 0.8595, 0.5843, 0.0813], ["O", 0.8251, 0.2551, 0.408], ["O", 0.379, 0.111, 0.6554], ["O", 0.7546, 0.058, 0.8569], ["Ta", 0.908, 0.0169, 0.9335], ["Zr", 0.381, 0.6196, 0.3208], ["Zr", 0.0291, 0.6013, 0.373], ["Zr", 0.5568, 0.4441, 0.9249], ["O", 0.6125, 0.8668, 0.961], ["O", 0.3678, 0.8096, 0.6892], ["O", 0.0467, 0.0669, 0.0454], ["Zr", 0.6096, 0.7018, 0.0261], ["O", 0.2825, 0.5925, 0.9727], ["O", 0.3532, 0.5877, 0.4904], ["O", 0.6662, 0.2845, 0.9592], ["Zr", 0.0943, 0.246, 0.0255], ["Zr", 0.2773, 0.1809, 0.5311], ["Zr", 0.5159, 0.8694, 0.3245], ["O", 0.1106, 0.5299, 0.5265], ["O", 0.4019, 0.9858, 0.2164], ["O", 0.875, 0.4415, 0.9597], ["Ta", 0.6923, 0.9172, 0.786], ["O", 0.9039, 0.1282, 0.5944], ["O", 0.2113, 0.5878, 0.2664], ["O", 0.8635, 0.6561, 0.4062], ["O", 0.9886, 0.4328, 0.3529], ["O", 0.6683, 0.5025, 0.3752], ["Zr", 0.467, 0.9306, 0.055], ["Zr", 0.7835, 0.896, 0.2238], ["O", 0.4979, 0.7686, 0.1558], ["O", 0.7415, 0.2585, 0.1981], ["O", 0.0009, 0.0426, 0.7789], ["O", 0.8538, 0.8646, 0.8585], ["O", 0.9954, 0.6122, 0.1949], ["O", 0.9733, 0.3052, 0.1262], ["Ta", 0.4196, 0.9531, 0.6251], ["O", 0.2655, 0.9787, 0.5243], ["Zr", 0.3383, 0.7176, 0.8433], ["Zr", 0.6212, 0.4095, 0.23], ["O", 0.5028, 0.9429, 0.4854], ["O", 0.0043, 0.6398, 0.9762], ["O", 0.4071, 0.3653, 0.9097], ["O", 0.4964, 0.1003, 0.0334], ["O", 0.6973, 0.8173, 0.3571], ["O", 0.6041, 0.5073, 0.0807], ["O", 0.0292, 0.8829, 0.9564], ["O", 0.8293, 0.0165, 0.3427], ["O", 0.5279, 0.2537, 0.1961], ["O", 0.1654, 0.7339, 0.8331], ["Zr", 0.3756, 0.1616, 0.2023], ["Ta", 0.9228, 0.121, 0.4236], ["Ta", 0.006, 0.7513, 0.8429], ["O", 0.5034, 0.615, 0.8947], ["O", 0.3118, 0.3523, 0.5688], ["O", 0.4598, 0.4828, 0.2637], ["O", 0.5323, 0.6966, 0.3888], ["O", 0.2761, 0.5397, 0.7446], ["O", 0.0303, 0.9787, 0.474], ["O", 0.1351, 0.294, 0.8461], ["Ta", 0.1916, 0.8922, 0.4016], ["Ta", 0.257, 0.5026, 0.5835], ["O", 0.7722, 0.9209, 0.642], ["Ta", 0.6998, 0.6502, 0.4305], ["O", 0.3222, 0.1841, 0.3647], ["Zr", 0.1513, 0.6029, 0.0993], ["O", 0.8105, 0.0249, 0.0738], ["O", 0.1616, 0.9751, 0.2608], ["O", 0.1181, 0.2117, 0.5869], ["O", 0.9575, 0.8597, 0.1919], ["O", 0.5453, 0.9698, 0.7348]]}, "structure_after_r2scan": {"lattice_angstrom": [[11.51, 0.304, 0.034], [0.304, 11.297, 0.051], [0.034, 0.051, 11.457]], "sites_fractional": [["Zr", 0.0146, 0.21, 0.7216], ["Ta", 0.8105, 0.3277, 0.8763], ["O", 0.6271, 0.9887, 0.1935], ["Ta", 0.0838, 0.9078, 0.1278], ["O", 0.806, 0.4661, 0.1923], ["O", 0.1815, 0.7763, 0.106], ["O", 0.3666, 0.8637, 0.9484], ["Zr", 0.9427, 0.9407, 0.6432], ["O", 0.1166, 0.7476, 0.4168], ["O", 0.8838, 0.3328, 0.7285], ["O", 0.0276, 0.7919, 0.6804], ["O", 0.6879, 0.4539, 0.7994], ["Ta", 0.7505, 0.611, 0.756], ["O", 0.67, 0.7572, 0.7635], ["O", 0.9225, 0.1972, 0.9162], ["O", 0.7547, 0.6293, 0.932], ["O", 0.7618, 0.7283, 0.1297], ["O", 0.9062, 0.6279, 0.7581], ["O", 0.3329, 0.8116, 0.3521], ["O", 0.2488, 0.1947, 0.0934], ["Ta", 0.8962, 0.3245, 0.272], ["O", 0.0078, 0.1796, 0.3194], ["Zr", 0.6583, 0.1511, 0.1007], ["O", 0.7087, 0.6141, 0.5903], ["Zr", 0.2483, 0.4258, 0.8891], ["O", 0.158, 0.4183, 0.0396], ["Zr", 0.8677, 0.5819, 0.0766], ["O", 0.8206, 0.2573, 0.4116], ["O", 0.3693, 0.1107, 0.6542], ["O", 0.7556, 0.0614, 0.8534], ["Ta", 0.9067, 0.0155, 0.9314], ["Zr", 0.3706, 0.622, 0.3416], ["Zr", 0.026, 0.5994, 0.3685], ["Zr", 0.5527, 0.4492, 0.9226], ["O", 0.6185, 0.8762, 0.9541], ["O", 0.3679, 0.8115, 0.6972], ["O", 0.0564, 0.0564, 0.0362], ["Zr", 0.6157, 0.7075, 0.0204], ["O", 0.2846, 0.5858, 0.9684], ["O", 0.3453, 0.5926, 0.5102], ["O", 0.6682, 0.2902, 0.9614], ["Zr", 0.0958, 0.2392, 0.0238], ["Zr", 0.2725, 0.183, 0.5264], ["Zr", 0.5102, 0.8684, 0.3222], ["O", 0.1014, 0.5222, 0.5199], ["O", 0.4046, 0.9932, 0.2146], ["O", 0.8792, 0.435, 0.9592], ["Ta", 0.6905, 0.9255, 0.778], ["O", 0.9076, 0.1233, 0.6003], ["O", 0.2159, 0.577, 0.2666], ["O", 0.8619, 0.6593, 0.3999], ["O", 0.983, 0.4304, 0.3494], ["O", 0.6778, 0.5012, 0.3735], ["Zr", 0.4743, 0.9429, 0.0519], ["Zr", 0.7831, 0.8944, 0.2253], ["O", 0.5131, 0.7825, 0.1503], ["O", 0.743, 0.2606, 0.2013], ["O", 0.0112, 0.0358, 0.7827], ["O", 0.8667, 0.8721, 0.8283], ["O", 0.0008, 0.6075, 0.1887], ["O", 0.9774, 0.2976, 0.131], ["Ta", 0.4147, 0.9511, 0.6233], ["O", 0.2652, 0.978, 0.5202], ["Zr", 0.3361, 0.7278, 0.8548], ["Zr", 0.6203, 0.4178, 0.2279], ["O", 0.4997, 0.9379, 0.4857], ["O", 0.0148, 0.626, 0.9665], ["O", 0.4109, 0.3686, 0.8971], ["O", 0.4992, 0.1137, 0.0337], ["O", 0.6891, 0.8146, 0.3507], ["O", 0.5979, 0.515, 0.0774], ["O", 0.9965, 0.865, 0.9785], ["O", 0.8213, 0.0116, 0.3507], ["O", 0.5288, 0.2638, 0.1943], ["O", 0.1657, 0.7608, 0.8499], ["Zr", 0.3791, 0.1715, 0.201], ["Ta", 0.912, 0.1148, 0.4292], ["Ta", 0.0066, 0.7472, 0.844], ["O", 0.5061, 0.6263, 0.8922], ["O", 0.3082, 0.3506, 0.5733], ["O", 0.4635, 0.4911, 0.2751], ["O", 0.5305, 0.6933, 0.39], ["O", 0.2428, 0.5385, 0.7473], ["O", 0.0306, 0.9682, 0.4808], ["O", 0.1344, 0.2871, 0.8466], ["Ta", 0.1811, 0.8917, 0.4064], ["Ta", 0.243, 0.5012, 0.5879], ["O", 0.7677, 0.9303, 0.6331], ["Ta", 0.699, 0.6491, 0.4299], ["O", 0.3224, 0.1931, 0.3616], ["Zr", 0.1588, 0.594, 0.1005], ["O", 0.8155, 0.0259, 0.0735], ["O", 0.1584, 0.9709, 0.2635], ["O", 0.1142, 0.2155, 0.5841], ["O", 0.9596, 0.8589, 0.2105], ["O", 0.5427, 0.9744, 0.7287]]}, "run_times": ["r²SCAN and HSE06 on the channel's crystal in our DFT code (8 atoms): 26 s on 16 vCPUs (Intel Xeon).", "melt, quench and vibrations of the glass with PET-MAD, 6 runs (96 atoms): 2,016 to 2,925 s each on 4 vCPUs (AMD EPYC).", "r²SCAN relaxation of the glass in our DFT code, 6 runs (96 atoms): 234 to 653 s each on 16 vCPUs (AMD EPYC, Intel Xeon).", "levels of the glass in our DFT code, once with HSE06 and twice with dielectric-dependent PBE0, 6 runs (96 atoms): 194 to 673 s each on 16 vCPUs (AMD EPYC, Intel Xeon).", "melt and quench of the insulator on the channel with PET-MAD, 10 runs (216 atoms): 495 to 1,370 s each on 16 vCPUs (AMD EPYC, Intel Xeon).", "r²SCAN relaxation of the stack in our DFT code, 10 runs (216 atoms): 96 to 228 s each on 16 vCPUs (AMD EPYC, Intel Xeon)."]}